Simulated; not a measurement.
{"formula": "Y2FePt3Ge4", "space_group": "P-4m2", "property": "Bader charges", "method": {"name": "r²SCAN, with Bader's analysis of the density", "program": "our DFT code", "known_error": "In our tests on over 100 crystals, our DFT code's and VASP's mean charges of an element differed by 0.01 e in the median, and by about 0.3 e at most, in perchlorates, where our DFT code's match a calculation with all the electrons."}, "notes": ["Sites are numbered by element in the order of the structure's list, and are given only where an element's atoms differ by 0.05 e or more.", "A range is over the atoms of one site, which the magnetic order or its distortion makes unlike.", "A Bader charge is not an oxidation state: in a salt it's usually smaller, and in an alloy it also counts how the atoms share the space.", "Our own script averages the atoms' charges, and gives any maximum of the density on a bond between two like atoms of a non-metal or metalloid to those atoms.", "Electrons between the atoms, as in an electride, count as an atom's unless the density has a maximum there.", "The values leave out spin–orbit coupling.", "The remaining notes are on the crystal's structure and ground state.", "r²SCAN puts the magnetic metals Cr, Fe and Co too low in energy beside many of their compounds, so one that has been made can seem unstable, most of all where that element is among its competing phases.", "r²SCAN can give a metal moments that are too large, or that the real one lacks, and can choose the wrong order."], "caution": "The crystal's structure or ground state is in some doubt; see the notes after the results.", "values": {"mean_charges_e": {"Y": 1.81, "Fe": 0.32, "Pt": -1.39, "Ge": 0.05}, "charges_of_unlike_sites_e": {"Pt1": -1.25, "Pt2": -1.46, "Ge1": 0.36, "Ge2": 0.36, "Ge3": {"from": -0.29, "to": -0.21}}, "mean_basin_volumes_Å3": {"Y": 15.5, "Fe": 13.5, "Pt": 23.7, "Ge": 16.4}}, "structure": {"cell": {"a": 4.133, "c": 10.609}, "sites": [["Y", "2g", 0, 0.5, 0.2439], ["Fe", "1a", 0, 0, 0], ["Pt", "1b", 0.5, 0.5, 0], ["Pt", "2g", 0, 0.5, 0.636], ["Ge", "1c", 0.5, 0.5, 0.5], ["Ge", "1d", 0, 0, 0.5], ["Ge", "2g", 0, 0.5, 0.8667]], "relaxed_in": "r²SCAN", "starting_structure": "a calculated one from the Alexandria database"}, "ground_state": {"method": "r²SCAN", "program": "our DFT code", "energy_above_hull_meV_per_atom": 37, "magnetic_order": "antiferromagnetic"}, "notes_on_the_results": {"notes": ["The remaining notes are on the crystal's structure and ground state.", "In its magnetic order, a distortion strains the crystal by up to 0.8% and shifts atoms by up to 0.05 Å, which is averaged out in the structure that is given."]}, "run_times": {"this_property": ["Our DFT code, r²SCAN single point with Bader charges (40 atoms, 180 k-points, spin-polarised): 7.8 min on 16 vCPUs (AMD EPYC)."]}}